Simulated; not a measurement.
{"formula": "Zn(IO3)(OH)", "space_group": "Cc", "property": "phonon spectrum", "method": {"name": "harmonic phonons by finite displacements in r²SCAN+rVV10", "program": "Our DFT code for the forces and phonopy 4.13 for the interpolation, with our own scripts for the force constants and sums", "known_error": "In our tests of r²SCAN, 11 of 136 crystals with a measured structure had an imaginary mode, and in 7 crystals whose lowest mode was at 20i to 73i cm⁻¹, VASP's lay within 9 cm⁻¹ of it."}, "notes": ["The LO–TO splitting is from Born charges and ε∞ found by perturbation theory in our DFT code with r²SCAN.", "The optical frequencies at Γ are without the shift of the longitudinal modes.", "The zone's boundary is listed only where a wave doubles the cell.", "A negative frequency is an imaginary one.", "Wavevectors q are in the reciprocal axes of the conventional cell. After ≡ comes the shortest equivalent one.", "The values leave out spin–orbit coupling.", "The remaining notes are on the crystal's structure and ground state.", "The gap in r²SCAN+rVV10 is typically 20 to 30% too narrow, by our tests."], "caution": "Some of these results are doubtful; see the notes after them.", "values": {"has_imaginary_modes": null, "highest_frequency_cm-1": 3677, "optical_frequencies_at_gamma_cm-1": [32, 54, 75, 82, 89, 107, 111, 122, 131, 148, 165, 175, 182, 214, 226, 248, 272, 302, 321, 351, 360, 371, 387, 423, 431, 496, 497, 715, 733, 748, 762, 769, 774, 801, 828, 916, 952, 3670, 3672], "highest_longitudinal_frequency_at_gamma_cm-1": 3677, "frequencies_at_zone_boundary_cm-1": {"q = (1, 0, 0) ≡ (0, 1, 0)": [11, 45, 62, 69, 71, 72, 77, 82, 97, 102, 121, 129, 130, 160, 182, 208, 226, 227, 231, 273, 304, 319, 358, 366, 387, 403, 424, 441, 496, 500, 724, 743, 748, 752, 780, 795, 804, 834, 917, 955, 3671, 3673], "q = (0, 0, 1/2)": [19, 19, 52, 52, 76, 76, 84, 84, 99, 99, 127, 127, 156, 156, 181, 181, 229, 229, 254, 254, 320, 320, 360, 360, 381, 381, 424, 424, 508, 508, 727, 727, 757, 757, 774, 774, 825, 825, 945, 945, 3671, 3671], "q = (1/2, 1/2, 1/2)": [33, 47, 51, 66, 73, 92, 103, 104, 116, 128, 140, 142, 164, 168, 179, 188, 215, 222, 251, 262, 292, 294, 364, 372, 380, 397, 419, 427, 499, 504, 732, 738, 755, 766, 771, 792, 805, 840, 941, 944, 3672, 3674], "q = (1/2, 1/2, 0)": [36, 42, 58, 63, 75, 77, 90, 106, 108, 126, 139, 147, 156, 171, 183, 198, 214, 228, 244, 271, 291, 295, 362, 364, 380, 407, 422, 429, 496, 499, 728, 747, 757, 760, 771, 784, 825, 843, 917, 954, 3670, 3676], "q = (1, 0, 1/2) ≡ (0, 1, 1/2)": [44, 44, 54, 54, 71, 71, 93, 93, 102, 102, 122, 122, 152, 152, 184, 184, 224, 224, 251, 251, 313, 313, 361, 361, 396, 396, 424, 424, 504, 504, 733, 733, 750, 750, 776, 776, 824, 824, 940, 940, 3672, 3672]}, "dispersion_cm-1": {"(ζ, 0, 0)": {"ζ = 0": [0, 0, 0, 32, 57, 82, 85, 89, 107, 120, 122, 132, 148, 165, 179, 182, 214, 226, 258, 272, 302, 321, 360, 369, 376, 387, 423, 431, 496, 497, 733, 742, 749, 762, 769, 789, 828, 842, 916, 952, 3670, 3677], "ζ = 1/2*": [14, 50, 55, 65, 75, 82, 95, 101, 108, 130, 140, 144, 156, 172, 182, 199, 216, 223, 248, 271, 291, 294, 362, 364, 386, 398, 425, 429, 496, 499, 732, 741, 758, 759, 773, 784, 826, 842, 917, 954, 3671, 3676], "ζ = 1": [11, 45, 62, 69, 71, 72, 77, 82, 97, 102, 121, 129, 130, 160, 182, 208, 226, 227, 231, 273, 304, 319, 358, 366, 387, 403, 424, 441, 496, 500, 724, 743, 748, 752, 780, 795, 804, 834, 917, 955, 3671, 3673]}, "(0, ζ, 0)": {"ζ = 0": [0, 0, 0, 32, 54, 75, 84, 93, 107, 111, 122, 131, 149, 175, 179, 195, 214, 227, 248, 272, 302, 321, 351, 361, 371, 423, 431, 439, 497, 502, 715, 735, 748, 769, 774, 801, 808, 830, 916, 957, 3671, 3672], "ζ = 5/12*": [-24, 28, 41, 43, 59, 73, 82, 91, 105, 108, 120, 127, 148, 170, 178, 198, 219, 227, 244, 273, 303, 321, 355, 361, 376, 417, 429, 440, 497, 502, 719, 736, 748, 764, 775, 799, 807, 831, 916, 956, 3671, 3672], "ζ = 1/2": [-14, 34, 45, 48, 62, 73, 81, 89, 104, 105, 118, 128, 147, 168, 179, 199, 221, 227, 241, 273, 303, 320, 355, 362, 377, 415, 428, 440, 497, 501, 720, 736, 748, 763, 776, 799, 806, 832, 917, 956, 3671, 3672], "ζ = 1": [11, 45, 62, 69, 71, 72, 77, 82, 97, 102, 121, 129, 130, 160, 182, 208, 226, 227, 231, 273, 304, 319, 358, 366, 387, 403, 424, 441, 496, 500, 724, 743, 748, 752, 780, 795, 804, 834, 917, 955, 3671, 3673]}, "(0, 0, ζ)": {"ζ = 0": [0, 0, 0, 32, 54, 79, 82, 89, 111, 122, 122, 134, 148, 165, 176, 182, 218, 226, 251, 272, 319, 321, 351, 360, 379, 387, 423, 431, 496, 515, 718, 733, 759, 762, 769, 780, 825, 828, 936, 952, 3670, 3672], "ζ = 1/4": [-8, 24, 40, 42, 60, 82, 82, 84, 102, 111, 122, 141, 144, 164, 178, 182, 222, 228, 251, 266, 319, 321, 355, 360, 379, 385, 423, 428, 500, 513, 721, 731, 758, 760, 770, 778, 824, 827, 939, 950, 3671, 3672], "ζ = 1/2": [19, 19, 52, 52, 76, 76, 84, 84, 99, 99, 127, 127, 156, 156, 181, 181, 229, 229, 254, 254, 320, 320, 360, 360, 381, 381, 424, 424, 508, 508, 727, 727, 757, 757, 774, 774, 825, 825, 945, 945, 3671, 3671]}}, "density_of_states": {"bin_width_cm-1": 200, "percent_of_modes": [38, 23, 11, 14, 10, 0, 0, 0, 0, 0, 0, 0, 0, 0, 0, 0, 0, 0, 5], "percent_imaginary": 0.1}, "mean_frequency_cm-1": null, "zero_point_energy_meV_per_atom": null, "vibrational_entropy_J_per_K_mol_atoms": null, "isochoric_heat_capacity_J_per_K_mol_atoms": null}, "structure": {"cell": {"a": 5.522, "b": 11.221, "c": 6.261, "beta": 96.69}, "sites": [["Zn", "4a", 0, 0.0451, 0], ["H", "4a", 0.2035, 0.4356, 0.7538], ["I", "4a", 0.3845, 0.1808, 0.7186], ["O", "4a", 0.1517, 0.343, 0.406], ["O", "4a", 0.1518, 0.1927, 0.9026], ["O", "4a", 0.3267, 0.0278, 0.6291], ["O", "4a", 0.3799, 0.4301, 0.7813]], "relaxed_in": "r²SCAN+rVV10", "starting_structure": "a calculated one from the Materials Project"}, "ground_state": {"method": "r²SCAN+rVV10", "program": "our DFT code", "energy_above_hull_meV_per_atom": 56, "magnetic_order": "none"}, "notes_on_the_results": {"notes": ["The force constants are from frozen waves at 6 distinct wavevectors, on a superlattice that is at least 11 Å across. One more wave was calculated, where the interpolation was imaginary. 2 further waves were calculated apart, and the interpolation doesn't use them.", "It isn't settled whether any mode is imaginary. The lowest calculated mode is 14i cm⁻¹ at q = (0, 1/2, 0). That mode's stiffness is within the calculation's noise of zero. It has 44% of its kinetic energy on O, 28% on I and 27% on Zn. O moves furthest.", "The sums over the modes don't count as values, since they need every mode to be real, which is in doubt. With every imaginary mode, which is 0.1% of all, taken as a real one of the same size, the sums over the zone give a mean frequency of 525 cm⁻¹, a zero-point energy of 97.6 meV per atom, and at 298 K an entropy of 23.1 and a heat capacity of 17.7 J/(K·mol of atoms). The lowest gap in the spectrum runs from 273 to 290 cm⁻¹.", "The dispersion's lines are in the reciprocal axes of the conventional cell, and run from Γ up to the wave that doubles the primitive cell. A point with * is interpolated, which is least sure for the lowest branches, and can make a real mode imaginary. At ζ = 0 the longitudinal modes have their shift for that direction. A mode with * that lies below the lowest calculated one may be the interpolation's own error. Here the interpolation may well make the lowest modes too soft.", "The remaining notes are on the crystal's structure and ground state.", "Another structure of this formula, in space group Cc too but with its atoms arranged differently, lies 6 meV per atom below the crystal."]}, "run_times": {"this_property": ["Our DFT code, r²SCAN+rVV10 single point, 46 runs (14 atoms): from 10 s (48 k-points) to 21 s (64 k-points) on 4 vCPUs (AMD EPYC), summing to 11 min.", "Our DFT code, r²SCAN+rVV10 single point, 211 runs: from 5 s (28 atoms, 24 k-points) to 63 s (112 atoms, 6 k-points) on 16 vCPUs, summing to 49 min.", "Our DFT code, r²SCAN DFPT permittivity and Born charges with their ground state (14 atoms, 48 k-points, further k-points of its own for the field's response): 12 s on 16 vCPUs (AMD EPYC).", "phonopy, phonon spectrum and thermal properties from given force constants (14 atoms): 7 s on 4 vCPUs (AMD EPYC).", "phonopy, phonon density of states from given force constants (14 atoms): 4 s on 4 vCPUs (AMD EPYC).", "phonopy, phonon dispersion from given force constants (14 atoms): 1 s on 4 vCPUs (AMD EPYC).", "Together these used 14 vCPU-hours."]}}